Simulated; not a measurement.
{"formula": "CdSbO2I", "space_group": "P2_1/m", "property": "spin–orbit splittings at the band edges", "method": {"name": "r²SCAN with spin–orbit coupling", "program": "dft", "known_error": "In our tests on 11 semiconductors with no atom heavier than tellurium, r²SCAN's split-off energies were typically 5% under the measured ones (in Carrier and Wei, arXiv:cond-mat/0403409), while its gaps are usually too narrow, and its spin splittings have had only one test against measurement (Sakano et al., arXiv:1205.3005)."}, "notes": ["The bands, and so the gap, were made self-consistent with spin–orbit coupling, with no atom moved.", "The crystal has an inversion, which with time reversal keeps every level twofold, so no band's spins are split.", "Coordinates of k are in the reciprocal axes of the conventional cell.", "The remaining notes are on the crystal's structure and ground state.", "The gap of an oxide of Zn, Cd, In or tetravalent Sn in r²SCAN is often half the real one."], "structure": {"cell": {"a": 6.965, "b": 4.032, "c": 7.73, "beta": 104.08}, "sites": [["Cd", "2e", 0.1733, 0.25, 0.4324], ["Sb", "2e", 0.1432, 0.25, 0.9017], ["O", "2e", 0.9706, 0.25, 0.0883], ["O", "2e", 0.9746, 0.25, 0.6506], ["I", "2e", 0.5451, 0.25, 0.2969]], "relaxed_in": "r²SCAN", "starting_structure": "a calculated one, made by putting other elements into a structure from the Materials Project or the Crystallography Open Database and relaxing it with the learned potential PET-OMat"}, "values": {"r²SCAN_gap_without_the_coupling_eV": 1.83, "r²SCAN_gap_with_the_coupling_eV": 1.77, "valence_top_at": "near k = (0.42, 0, 0.37)", "conduction_bottom_at": "zone-boundary point k = (0, 0, 0.5)", "valence_spin_splitting_meV": 0, "valence_spin_splitting_coefficient_α_eV_Å": 0, "conduction_spin_splitting_meV": 0, "conduction_spin_splitting_coefficient_α_eV_Å": 0}, "ground_state": {"method": "r²SCAN", "program": "dft", "energy_above_hull_meV_per_atom": 15, "magnetic_order": "none"}, "notes_on_the_results": {"notes": ["Without the coupling, neither edge is a threefold level that lies clear of the other bands, so no split-off energy is given."]}, "run_times": {"this_property": ["r²SCAN+SOC single point with band energies (10 atoms, 48 k-points, with a search for the band edges over many further k-points): 12 s on 16 vCPUs (Intel Xeon)."]}}